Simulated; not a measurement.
{"formula": "CuGaOS", "space_group": "P2_1/c", "property": "band gap", "method": {"name": "HSE06, without phonons or spin–orbit coupling, but for the values that name the coupling", "program": "dft", "known_error": "In our tests on 80 compounds of Cu or Ag, HSE06 missed the measured gap by 0.35 eV on average, and was usually too narrow."}, "values": {"band_gap_eV": 1.34, "gap_type": "direct", "valence_top_at": "Γ", "conduction_bottom_at": "Γ", "least_direct_gap_eV": 1.34, "band_gap_with_spin_orbit_eV": 1.33}, "structure": {"cell": {"a": 8.684, "b": 5.255, "c": 5.885, "beta": 86.36}, "sites": [["Cu", "4e", 0.0229, 0.2453, 0.4939], ["Ga", "4e", 0.3911, 0.0846, 0.6726], ["O", "4e", 0.468, 0.1906, 0.3785], ["S", "4e", 0.1461, 0.5138, 0.2384]], "relaxed_in": "r²SCAN", "starting_structure": "a calculated one from the Open Quantum Materials Database"}, "ground_state": {"method": "r²SCAN", "program": "dft", "energy_above_hull_meV_per_atom": 90, "band_gap_eV": 0.44, "magnetic_order": "none"}, "notes_on_the_results": {"notes": ["The gap with spin–orbit coupling is HSE06's, less the 0.01 eV that the coupling takes from the gap in r²SCAN on this structure."]}, "run_times": {"this_property": ["HSE06 single point (16 atoms, 75 k-points): 2.1 min on 16 vCPUs (Intel Xeon).", "r²SCAN+SOC single point with band energies (16 atoms, 60 k-points, with a search for the band edges): 5.5 min on 16 vCPUs (AMD EPYC).", "Together these used 2.0 vCPU-hours.", "Of these, the runs added for a study of the band edges with spin–orbit coupling used 87 vCPU-minutes."]}}